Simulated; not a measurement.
{"formula": "AgZn", "space_group": "I4_1/amd", "property": "orbital make-up of the electronic states", "method": {"name": "r²SCAN, with Löwdin's projections of the states", "program": "our DFT code", "known_error": "In our tests on 61 crystals, our DFT code and VASP agreed within 0.05 eV on a centre and 1 point on a share nine times in ten, but another choice of orbitals often changes a share by 10 to 60% of itself, and typically moves a centre by 0.1 eV, or by 0.3 for an early metal's d and 0.7 for a metal's p."}, "notes": ["Our DFT code projects the states on free atoms' orbitals, made orthogonal by Löwdin's method, and our own script averages over energy, so counts and shares are approximate.", "A shell's centre is the mean energy of the middle 80% of its filled states, over all its element's atoms, and its marks are the means around their 10% and 90% points. Its count includes its share of the bonds, so a formally empty shell has one too.", "In our tests against measurement (in arXiv:1505.05245 and arXiv:2007.11150), r²SCAN put the d states of Zn and Cd 1.6 to 3.2 eV too high.", "Energies are from the Fermi level, and states are counted down to −12 eV, or −17 for Zn 3d. A shell may have gaps between its marks, so its centre is a mean and needn't be a level. Weight in a distant band can pull a mark far out, and the centre too.", "Densities of states are of both spins, and are converged to about 5%, except beside narrow peaks and in dips. Those at the Fermi level are averaged over about 0.1 eV, so beside a steep edge they take in its tail."], "caution": "Some of these results are doubtful; see the notes after them.", "values": {"filled_shells": {"Ag 4d": {"electrons_per_atom": 9.9, "centre_eV": -5.33, "lower_mark_eV": -6.8, "upper_mark_eV": -4.2}, "Zn 3d": {"electrons_per_atom": 10.0, "centre_eV": -7.75, "lower_mark_eV": -8.1, "upper_mark_eV": -6.9}}, "states_at_the_fermi_level_per_eV_per_atom": 0.21, "mean_states_per_eV_per_atom_in_ranges_from_the_fermi_level": {"−1.5 to 0 eV": 0.27, "−0.3 to 0 eV": 0.24, "0 to 0.3 eV": 0.18, "0 to 1.5 eV": 0.21}, "shares_at_the_fermi_level_percent": {"Ag 4d": 6, "Zn 3d": 1, "the rest": 93}, "states_at_the_fermi_level_per_eV_per_atom_of_its_element": {"Ag 4d": 0.027, "Zn 3d": 0.004}}, "structure": {"origin_choice": 2, "cell": {"a": 3.843, "c": 8.448}, "sites": [["Ag", "4a", 0, 0.75, 0.125], ["Zn", "4b", 0, 0.25, 0.375]], "relaxed_in": "r²SCAN", "starting_structure": "a calculated one from the Alexandria database"}, "ground_state": {"method": "r²SCAN", "program": "our DFT code", "energy_above_hull_meV_per_atom": 17, "magnetic_order": "none"}, "notes_on_the_results": {"notes": ["Within 1.5 eV of the Fermi level the density of states, per eV and atom and averaged over about 0.1 eV, is highest (0.33) at the upper end of that range. Within 1.5 eV of the Fermi level it is lowest (0.16) at +0.45 eV.", "The rest of the states lies in shells that aren't named, such as most elements' outer s, or in no orbital, as between the atoms. At the Fermi level it is so large that the named shells are a poor description. Most metals' empty p shells aren't projected on, so their neighbours' counts and shares take in part of that weight.", "The remaining notes are on the crystal's structure and ground state.", "Another structure of this formula, one from the Materials Project in space group Pm, lies 8 meV per atom below the crystal."]}, "run_times": {"this_property": ["Our DFT code, r²SCAN single point with density of states (4 atoms, 10×10×10 k-mesh, 19×19×19 k-mesh for the density of states): 27 s on 4 vCPUs (Intel Xeon)."]}}